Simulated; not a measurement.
{"guest": "O", "face": "C54-TiSi₂(131)", "about": "O in place of Si, from the face inwards. That bears on whether it gathers at the face of a growing film of TiSi2, or is buried in it. The face was cut from the crystal with a = 4.81, b = 8.27, c = 8.54 Å, with Si and Ti outermost.", "method": "Plane-wave PAW DFT in VASP 6.6.1, with its usual datasets at 450 eV. rev-vdW-DF2 made the structures, from the proposals of the learned potential PET-MAD. RPBE, BEEF-vdW and r²SCAN+rVV10 are single points on those, with all lengths scaled to each one's own lattice. The face is an ideal one, in a small cell with no other defect, and energies are electronic unless they say otherwise. The slab is Ti20Si40, 9.8 Å thick with its lowest 18 atoms held, in a cell of 0.74 nm² by 23.3 Å. Its k-mesh is 3×2 shifted for structures and 4×4 shifted for energies, which are extrapolated from a Gaussian smearing of 0.2 eV, and have a dipole correction. The slab's runs have no spin, and each state was tested for a magnet from one start in rev-vdW-DF2. Against rev-vdW-DF2's, lengths are +0.7% in RPBE, -0.1% in BEEF-vdW, -0.4% in r²SCAN+rVV10. The guest is counted from H2O less H2, in the gas, and the atom that it replaces from solid Si, which needn't be in equilibrium with this compound.", "search": "One Si atom was replaced in each of 4 of its planes. At each site, PET-MAD relaxed 32 starts up to 1.5 Å off the site, and DFT the lowest one or two that stayed within 2.4 Å of it and left the other atoms on theirs. Any structure in which whole planes of the film had slid was set aside, even if lower, since these values are for the unfaulted film. The guest may be lower between the atoms, on top of the face, or where a neighbour has filled the site, none of which is sought here, and nor is any barrier.", "known_errors": ["Our check against measurements, mostly quoted ones, had only lone atoms in pure metals, with no halogen and only two on a lattice site. It added the interstitials' zero-point energies. For the deepest H's energy against the enthalpy of solution in the bulk, in 14 cases (H), rev-vdW-DF2 was off by a mean 0.11 eV (24% of their mean size), and by 21% in the changes between them, which met our mark. The first figure is 42% in RPBE, 52% in BEEF-vdW and 23% in r²SCAN+rVV10. For the face's state against the deepest, beside the enthalpy of segregation, in 15 cases (C, S, Si and H), rev-vdW-DF2 was off by a mean 0.29 eV (23% of their mean size), and by 56% in the changes between them, which missed our mark. The first figure is 25% in RPBE, 25% in BEEF-vdW and 30% in r²SCAN+rVV10. Those on a lattice site were off by 0.70 eV (50%) and 0.75 eV (79%), against measurements that we had marked beforehand as weak.", "In random samples, the differences between a case's states and tops moved by a mean 0.01 eV (1% of their mean size) and at most 0.10 eV, in 174 cases, with two more k-points each way in rev-vdW-DF2. Lone atoms' formation energies then moved by a mean 0.01 eV (1% of their mean size) and at most 0.14 eV, in 171 cases. The Bader charges' grid wasn't tested.", "Our DFT code, a second code with its own datasets, differed on the energies between states and tops by a mean 0.02 eV (1% of their mean size) and at most 0.14 eV, in 122 cases, and in r²SCAN+rVV10 by a mean 0.02 eV (1% of their mean size) and at most 0.15 eV, in 122 cases. It didn't repeat the formation energies.", "On lattice sites, a larger slab moved those differences in rev-vdW-DF2 by a mean 0.11 eV (13% of their mean size) and at most 0.53 eV, in 18 cases, and the formation energies by a mean 0.09 eV (5% of their mean size) and at most 0.59 eV, in 20 cases.", "Between the atoms, a larger slab moved those differences in rev-vdW-DF2 by a mean 0.08 eV (4% of their mean size) and at most 0.37 eV, in 9 cases, and the formation energies by a mean 0.05 eV (4% of their mean size) and at most 0.20 eV, in 9 cases.", "With three times the starts, on the same potential, 1 of 119 states and 1 of 15 tops were new or over 0.05 eV lower."], "sites": [{"site_under_the_outermost_atoms_Å": 0.0, "the_guest_lies": "beside or over the vacancy, rather than in it", "formation_energy_eV": {"rev-vdW-DF2": -1.34, "RPBE": -1.08, "BEEF-vdW": -1.32, "r²SCAN+rVV10": -1.4, "range": "0.32 eV, 25% of their mean size", "signs": "agree"}, "energy_over_that_at_4.6_Å_eV": {"rev-vdW-DF2": -3.04, "RPBE": -3.21, "BEEF-vdW": -3.3, "r²SCAN+rVV10": -3.13, "range": "0.26 eV, 8% of their mean size", "signs": "agree"}, "in_rev-vdW-DF2": {"move_off_the_site_Å": 1.9, "height_over_the_clean_face's_outermost_atoms_Å": 0.88, "nearest_neighbours_Å": {"Ti": [1.85, 1.86]}, "bader_charge_e": -1.07, "largest_move_of_a_film_atom_Å": 0.23, "it_and_its_neighbours_Å": "O 0.00 0.00 0.88; Ti 1.32 -0.93 -0.02; Ti -0.51 1.24 -0.40"}}, {"site_under_the_outermost_atoms_Å": 0.5, "the_guest_lies": "beside or over the vacancy, rather than in it", "formation_energy_eV": {"rev-vdW-DF2": -0.16, "RPBE": 0.06, "BEEF-vdW": -0.14, "r²SCAN+rVV10": -0.28, "range": "0.34 eV, 212% of their mean size", "signs": "differ"}, "energy_over_that_at_4.6_Å_eV": {"rev-vdW-DF2": -1.86, "RPBE": -2.07, "BEEF-vdW": -2.12, "r²SCAN+rVV10": -2.01, "range": "0.26 eV, 13% of their mean size", "signs": "agree"}, "in_rev-vdW-DF2": {"move_off_the_site_Å": 2.23, "height_over_the_clean_face's_outermost_atoms_Å": 0.8, "nearest_neighbours_Å": {"Si": [1.68], "Ti": [1.87]}, "bader_charge_e": -1.38, "largest_move_of_a_film_atom_Å": 0.55, "it_and_its_neighbours_Å": "O 0.00 0.00 0.80; Si 1.47 0.55 0.20; Ti -1.63 0.26 -0.07"}}, {"site_under_the_outermost_atoms_Å": 2.8, "the_guest_lies": "beside or over the vacancy, rather than in it", "formation_energy_eV": {"rev-vdW-DF2": 1.32, "RPBE": 1.8, "BEEF-vdW": 1.63, "r²SCAN+rVV10": 1.33, "range": "0.48 eV, 32% of their mean size", "signs": "agree"}, "energy_over_that_at_4.6_Å_eV": {"rev-vdW-DF2": -0.38, "RPBE": -0.32, "BEEF-vdW": -0.34, "r²SCAN+rVV10": -0.4, "range": "0.08 eV, 22% of their mean size", "signs": "agree"}, "in_rev-vdW-DF2": {"move_off_the_site_Å": 1.31, "height_over_the_clean_face's_outermost_atoms_Å": -2.83, "nearest_neighbours_Å": {"Si": [1.77], "Ti": [1.95, 2.04]}, "bader_charge_e": -1.43, "largest_move_of_a_film_atom_Å": 0.38, "it_and_its_neighbours_Å": "O 0.00 0.00 -2.83; Si -1.71 -0.35 -3.12; Ti -0.13 1.87 -2.28; Ti -0.09 -0.82 -0.96"}}, {"site_under_the_outermost_atoms_Å": 4.6, "the_guest_lies": "beside or over the vacancy, rather than in it", "formation_energy_eV": {"rev-vdW-DF2": 1.7, "RPBE": 2.13, "BEEF-vdW": 1.98, "r²SCAN+rVV10": 1.73, "range": "0.43 eV, 23% of their mean size", "signs": "agree"}, "in_rev-vdW-DF2": {"move_off_the_site_Å": 1.25, "height_over_the_clean_face's_outermost_atoms_Å": -5.46, "nearest_neighbours_Å": {"Si": [1.78], "Ti": [1.9, 2.21]}, "bader_charge_e": -1.41, "largest_move_of_a_film_atom_Å": 0.17, "it_and_its_neighbours_Å": "O 0.00 0.00 -5.46; Si 0.65 0.02 -7.11; Ti 0.00 1.87 -5.12; Ti 1.97 -0.55 -4.62"}}], "run_times": ["rev-vdW-DF2 single points on a crystal at several volumes in VASP, 2 runs (2 to 6 atoms): 395 to 784 s each on 16 vCPUs (AMD EPYC).", "RPBE single points on a crystal at several volumes in VASP, 2 runs (2 to 6 atoms): 23 to 281 s each on 16 vCPUs (AMD EPYC).", "BEEF-vdW single points on a crystal at several volumes in VASP, 2 runs (2 to 6 atoms): 395 to 917 s each on 16 vCPUs (AMD EPYC).", "r²SCAN+rVV10 single points on a crystal at several volumes in VASP, 2 runs (2 to 6 atoms): 367 to 1,004 s each on 16 vCPUs (AMD EPYC).", "a search with the learned potential PET-MAD, 5 runs (60 atoms): 57 to 86 s each on 16 vCPUs (AMD EPYC).", "rev-vdW-DF2 relaxation of a slab in VASP, with the learned potential PET-MAD choosing the steps, 9 runs (60 atoms): 650 to 2,015 s each on 16 vCPUs (AMD EPYC, Intel Xeon).", "rev-vdW-DF2 single point on a slab in VASP, with Bader's charges by critic2, 6 runs (60 atoms): 597 to 1,684 s each on 16 vCPUs (AMD EPYC, Intel Xeon).", "RPBE, BEEF-vdW and r²SCAN+rVV10 single points on a slab in VASP, 5 runs (60 atoms): 2,307 to 5,384 s each on 16 vCPUs (AMD EPYC, Intel Xeon).", "rev-vdW-DF2 test for spin in VASP, 5 runs (60 atoms): 843 to 2,360 s each on 16 vCPUs (AMD EPYC, Intel Xeon).", "rev-vdW-DF2 relaxation of a molecule, and its single points in four functionals, in VASP, 2 runs (2 to 3 atoms): 132 to 209 s each on 16 vCPUs (AMD EPYC)."]}